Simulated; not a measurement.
{"formula": "MoSeS", "space_group": "P-3m1", "property": "Seebeck coefficient against doping and temperature", "of": {"carriers": "holes"}, "method": {"name": "Boltzmann equation at a constant relaxation time, on HSE06's bands with spin–orbit coupling, as our own script fitted them to its levels and r²SCAN's", "program": "The DFT code and BoltzTraP2 26.3.1", "known_error": "In our tests on 16 doped crystals with gaps under 1 eV in r²SCAN, it missed 66 measured coefficients by 20 μV/K in the median, and nine in ten by under 70. Our checks add no k-points between the lines that a note describes, so a value can occasionally be off by several times what they show, above all where many bands cross near an edge, as in a supercell."}, "notes": ["Each mass is that of one parabolic band with as many holes and the same conductivity or Seebeck coefficient.", "While one sign of carrier conducts, the coefficient depends on how the relaxation time changes with energy, and not on its length. The second set of values has scattering in proportion to the density of states, which in doped crystals missed measurements by more, nearly always falling short, and sometimes had the wrong sign.", "The highest power factor is sought among the dopings of 10¹⁷ to 10²¹ per cm³ that give the coefficient the carriers' own sign, and leave the Fermi level within 0.5 eV of the gap.", "Doping only moves the Fermi level in the static crystal's bands, which is crude at 10²¹ per cm³. Phonon drag and polarons are left out, and whether the crystal can be so doped or so heated isn't calculated."], "caution": "Some of these results are doubtful; see the notes after them.", "values": {"net_doping_per_cm3": [1e+18, 1e+19, 1e+20, 1e+21], "seebeck_coefficient_microvolt_per_K": {"300 K": [481, 286, 115, 18], "600 K": [566, 368, 178, 44], "900 K": [597, 412, 218, 74]}, "seebeck_coefficient_with_scattering_by_density_of_states_microvolt_per_K": {"300 K": [431, 238, 90, 6], "600 K": [533, 337, 160, 7], "900 K": [584, 389, 200, 16]}, "seebeck_coefficient_by_axis_microvolt_per_K": {"a": {"300 K": [488, 293, 122, 18], "600 K": [573, 375, 184, 43], "900 K": [605, 418, 222, 71]}, "c": {"300 K": [439, 242, 44, null], "600 K": [487, 288, 82, null], "900 K": [465, 318, 116, 308]}}, "conductivity_over_relaxation_time_1e18_per_ohm_m_s": {"300 K": [0.031, 0.31, 2.9, 25], "600 K": [0.029, 0.29, 2.8, 25], "900 K": [0.028, 0.28, 2.7, 25]}, "conductivity_over_relaxation_time_by_axis_1e18_per_ohm_m_s": {"a": {"300 K": [0.041, 0.41, 4.0, 38], "600 K": [0.04, 0.4, 4.0, 38], "900 K": [0.04, 0.39, 3.9, 37]}, "c": {"300 K": [0.013, 0.12, 0.76, null], "600 K": [0.0074, 0.071, 0.49, null], "900 K": [0.0049, 0.046, 0.34, 1.0]}}, "undoped_seebeck_coefficient_microvolt_per_K": {"600 K": -252, "900 K": -157}, "undoped_seebeck_coefficient_with_scattering_by_density_of_states_microvolt_per_K": {"600 K": 585, "900 K": 494}, "undoped_seebeck_coefficient_by_axis_microvolt_per_K": {"a": {"600 K": -102, "900 K": -57}, "c": {"600 K": -861, "900 K": -679}}, "undoped_conductivity_over_relaxation_time_1e18_per_ohm_m_s": {"600 K": 4.7e-05, "900 K": 0.0048}, "undoped_conductivity_over_relaxation_time_by_axis_1e18_per_ohm_m_s": {"a": {"600 K": 5.6e-05, "900 K": 0.006}, "c": {"600 K": 2.8e-05, "900 K": 0.0023}}, "undoped_carriers_of_each_sign_per_cm3": {"600 K": 690000000000000.0, "900 K": 7.8e+16}, "fermi_level_below_the_valence_band_top_eV": {"300 K": [-0.08, -0.02, 0.07, 0.46], "600 K": [-0.22, -0.09, 0.05, 0.45], "900 K": [-0.37, -0.19, 0.01, 0.43]}, "conductivity_mass_in_electron_masses": {"300 K": [0.9, 0.9, 0.97, 1.1], "600 K": [0.97, 0.97, 1.0, 1.1], "900 K": [1.0, 1.0, 1.0, 1.1]}, "seebeck_mass_in_electron_masses": {"300 K": [0.91, 0.91, 0.92, 0.6], "600 K": [0.87, 0.87, 0.85, 0.74], "900 K": [0.82, 0.82, 0.8, 0.85]}, "highest_power_factor_over_relaxation_time_1e10_W_per_m_K2_s": {"300 K": 4.0, "600 K": 9.0, "900 K": 14}, "doping_at_that_power_factor_per_cm3": {"300 K": 7e+19, "600 K": 1e+20, "900 K": 2e+20}, "seebeck_coefficient_at_that_power_factor_microvolt_per_K": {"300 K": 142, "600 K": 160, "900 K": 160}, "gap_of_these_bands_eV": 1.26}, "structure": {"cell": {"a": 3.238, "c": 12.775}, "sites": [["Mo", "2d", "1/3", "2/3", 0.2401], ["Se", "2d", "1/3", "2/3", 0.6276], ["S", "2d", "1/3", "2/3", 0.8791]], "relaxed_in": "r²SCAN+rVV10", "starting_structure": "a calculated one from the Open Quantum Materials Database"}, "ground_state": {"method": "r²SCAN+rVV10", "program": "dft", "energy_above_hull_meV_per_atom": 10, "magnetic_order": "none"}, "notes_on_the_results": {"notes": ["The bands are r²SCAN's, corrected by a fit to HSE06's own levels at 44 k-points. Near the edges the fit misses a point that is left out of it by about 4 meV, on average.", "The bands have a gap of 1.26 eV.", "The sums count the calculated bands' states within 1.2 eV of the band edges, with BoltzTraP2's limit on the Fermi function's argument (fd._FD_XMAX) set to 60. For the second set, our script finds the mean squared velocity at each energy in bins of 0.005 meV, on up to eight randomly shifted k-meshes.", "BoltzTraP2 interpolated the bands from 454 k-points that symmetry leaves distinct, and misses further points near the edges by about 1 meV. The crystal's lattice planes lie up to 12.8 Å apart, so each k-point near a band edge was put on a line of 12 across the zone, at right angles to those planes. As a check, the sums were repeated with lines of half as many, and with a Fourier series that is smoother from one line to the next, each time with other random shifts. That changes the given tables of Seebeck coefficients and conductivities by 2% or less, with a coefficient's size taken as at least 86 μV/K and at most 500. The values along an axis are null wherever it conducts under 2% as well as the best, since the fit's errors of a few meV can exceed the bands' own dispersion along it.", "The undoped crystal's own electrons and holes change the coefficient by 10 μV/K or more up to 10¹⁸ per cm³ at 900 K, and the second set's often at heavier doping and lower temperature too. Those values hang on the gap, and on giving electrons and holes the same relaxation time.", "The undoped values hang on the gap, and the coefficient above all on the assumption that electrons and holes have the same relaxation time. At 600 and 900 K the two sets disagree even in its sign, so the bands alone don't settle it. At 600 and 900 K they hold only for a perfect crystal, since a real one's defects can outnumber so few carriers. At 300 K so few carriers cross the gap that they aren't given.", "The values without an axis are for grains of all orientations side by side. It can conduct under 5% as well along c as it does at best, so the coefficient there is of little use, and a few carriers of the other sign can set it.", "The remaining notes are on the crystal's structure and ground state.", "At its size, the gap in r²SCAN+rVV10 is typically 20 to 40% too narrow, by our tests, and can be under half the real one."]}, "run_times": {"this_property": ["r²SCAN single point, 2 runs (6 atoms): 5 s (98 k-points) and 9 s (432 k-points) on 4 vCPUs.", "r²SCAN single point with band energies, 3 runs (6 atoms, 225 k-points): from 5 s (bands at 21 k-points) to 13 s (bands at 179 k-points) on 4 vCPUs (AMD EPYC), summing to 26 s.", "r²SCAN+SOC single point with band energies, 4 runs (6 atoms, 225 k-points): from 9 s (bands at 50 k-points) to 17 s (bands at 152 k-points) on 16 vCPUs, summing to 58 s.", "r²SCAN+SOC single point with band energies (6 atoms, 225 k-points, bands at 14 k-points): 16 s on 4 vCPUs (AMD EPYC).", "Gaussian-process model of a hybrid's correction to the bands, 3 runs: 1 s each on 4 vCPUs (AMD EPYC), summing to 3 s.", "HSE06+SOC single point with band energies, 2 runs (6 atoms, 72 k-points, light settings): 73 s (bands at 12 k-points) and 77 s (bands at 18 k-points) on 16 vCPUs (AMD EPYC).", "BoltzTraP2, band interpolation and Boltzmann transport, 3 runs (6 atoms, 6 bands): from 13 s to 18 s (both of those: 454 irreducible k-points) on 4 vCPUs (AMD EPYC), summing to 45 s.", "Together these used 62 vCPU-minutes."]}}